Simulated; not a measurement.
{"material": "amorphous Si₀.₈Sn₀.₂O₂ on 4H-SiC", "family": "amorphous insulators on GaN and silicon carbide", "design": {"channel": "4H-SiC", "host": "Si", "guest": "Sn", "share": 0.2, "nitrogen": 0}, "what": "one periodic stack of amorphous Si₀.₈Sn₀.₂O₂ and 4H-SiC(0001), with two interfaces", "formula": "Sn7C120H24O82Si148", "method": "Quenched from the melt with the learned potential PET-MAD, and partly relaxed in r²SCAN with the channel's inner planes held. The barriers use this stack's line-up, HSE06 edges for the channel, and dielectric-dependent PBE0 edges for the vibrating glass. The channel is two mirrored halves, whose backs are capped with hydrogen and face each other across a gap.", "check_against_measurements": {"summary": "Barriers for holes were compared with 18 photoemission values from three groups, mostly of simple oxides on GaN. A change of insulator within one group's values was 0.63 eV off, against 1.03 eV for predicting no change, but among the metal oxides alone it was hardly better than predicting no change. Barriers for electrons failed the same check (1.6 eV off, no better than no change), and oxynitrides, the interface's own dipole and the other properties are unchecked.", "properties": {"barrier for holes": {"bar": "missed, with an error in a change of 0.63 eV, where 0.5 was allowed and predicting no change gives 1.03", "least_change_taken_as_resolved": "0.65 eV"}}, "failed": {"barrier for electrons": "an error in a change of 1.63 eV, against a bar of 0.50 and 1.60 for predicting no change"}}, "known_limit": "Against 12 measured cases on GaN and SiC, ten of this method's conduction edges were within about 0.8 eV, as often high as low. MgO's was about 3 eV too low, and that of an oxide of Al and Ti 1.5 eV too high. So a change in the barrier for electrons between insulators was no better than predicting none.", "caveats": ["By our own rule, a cell is partly crystallised if its cations' strongest Bragg peak is over half a perfect crystal's. Glassy ones have 0.15 to 0.4 of it, and some lie between.", "The hybrid's gaps of these glasses can miss those of real films by about 2 eV either way. Silica's is 9.9 eV against a measured 8.9 (Afanas'ev and Stesmans, 2000), and MgO's barriers on GaN are 2.3 eV for holes and 0.1 for electrons, against a measured 1.2 and 2.8 (Supardan and colleagues, 2019)."], "against_photoemission": "This very pair wasn't compared. In the check's SiO₂ on 4H-SiC, the insulator's conduction edge over the channel's valence edge is 0.13 eV above one group's measured value, and the barrier for holes is 0.88 eV above one group's measured value. This design may miss by another amount.", "quench_ps": 13.8, "partly_crystallised": false, "strongest_bragg_peak_of_the_cations": 0.197, "barriers_ev": {"electrons": 1.81, "holes": 2.391}, "r2scan_gap_at_one_k_point_ev": 0.007, "largest_force_left_ev_angstrom": 0.069, "structure_from_learned_potential": {"lattice_angstrom": [[9.228, 5.328, 0.0], [-9.228, 5.328, 0.0], [0.0, 0.0, 48.339]], "sites_fractional": [["Si", 0.9953, 0.5013, 0.5685], ["Si", 0.1692, 0.8363, 0.5676], ["Si", 0.003, 0.0037, 0.5677], ["Si", 0.1709, 0.3472, 0.5677], ["Si", 0.3342, 0.6744, 0.5647], ["Si", 0.337, 0.1714, 0.5679], ["Si", 0.4977, 0.5034, 0.5668], ["Si", 0.6626, 0.8344, 0.5672], ["Si", 0.4996, 0.0029, 0.5655], ["Si", 0.6714, 0.3374, 0.5683], ["Si", 0.8307, 0.6708, 0.5672], ["Si", 0.8335, 0.1634, 0.5678], ["C", 0.1621, 0.6667, 0.5539], ["C", 0.3321, 0.0038, 0.5534], ["C", 0.1697, 0.1746, 0.5553], ["C", 0.3351, 0.5068, 0.5527], ["C", 0.5011, 0.8382, 0.5521], ["C", 0.5035, 0.337, 0.5548], ["C", 0.6646, 0.6684, 0.5538], ["C", 0.8343, 0.9991, 0.554], ["C", 0.6689, 0.1696, 0.5545], ["C", 0.8329, 0.504, 0.5541], ["C", 0.0021, 0.836, 0.5547], ["C", 0.9986, 0.3353, 0.555], ["Si", 0.165, 0.6663, 0.515], ["Si", 0.3327, 0.0006, 0.5149], ["Si", 0.1672, 0.1683, 0.5156], ["Si", 0.3337, 0.5011, 0.5144], ["Si", 0.5005, 0.8341, 0.5142], ["Si", 0.5009, 0.3338, 0.5154], ["Si", 0.6661, 0.6668, 0.515], ["Si", 0.8335, 0.9997, 0.5152], ["Si", 0.6673, 0.1673, 0.5152], ["Si", 0.8332, 0.5006, 0.5152], ["Si", 0.0005, 0.8337, 0.5154], ["Si", 0.9997, 0.3337, 0.5155], ["C", 0.1667, 0.5, 0.5019], ["C", 0.3333, 0.8333, 0.5019], ["C", 0.1667, 1.0, 0.5019], ["C", 0.3333, 0.3333, 0.5019], ["C", 0.5, 0.6667, 0.5019], ["C", 0.5, 0.1667, 0.5019], ["C", 0.6667, 0.5, 0.5019], ["C", 0.8333, 0.8333, 0.5019], ["C", 0.6667, 1.0, 0.5019], ["C", 0.8333, 0.3333, 0.5019], ["C", 0.0, 0.6667, 0.5019], ["C", 0.0, 0.1667, 0.5019], ["Si", 0.1667, 0.5, 0.4627], ["Si", 0.3333, 0.8333, 0.4627], ["Si", 0.1667, 1.0, 0.4627], ["Si", 0.3333, 0.3333, 0.4627], ["Si", 0.5, 0.6667, 0.4627], ["Si", 0.5, 0.1667, 0.4627], ["Si", 0.6667, 0.5, 0.4627], ["Si", 0.8333, 0.8333, 0.4627], ["Si", 0.6667, 1.0, 0.4627], ["Si", 0.8333, 0.3333, 0.4627], ["Si", 0.0, 0.6667, 0.4627], ["Si", 0.0, 0.1667, 0.4627], ["C", 0.1667, 0.6667, 0.4497], ["C", 0.3333, 0.0, 0.4497], ["C", 0.1667, 0.1667, 0.4497], ["C", 0.3333, 0.5, 0.4497], ["C", 0.5, 0.8333, 0.4497], ["C", 0.5, 0.3333, 0.4497], ["C", 0.6667, 0.6667, 0.4497], ["C", 0.8333, 0.0, 0.4497], ["C", 0.6667, 0.1667, 0.4497], ["C", 0.8333, 0.5, 0.4497], ["C", 0.0, 0.8333, 0.4497], ["C", 0.0, 0.3333, 0.4497], ["Si", 0.1667, 0.6667, 0.4106], ["Si", 0.3333, 0.0, 0.4106], ["Si", 0.1667, 0.1667, 0.4106], ["Si", 0.3333, 0.5, 0.4106], ["Si", 0.5, 0.8333, 0.4106], ["Si", 0.5, 0.3333, 0.4106], ["Si", 0.6667, 0.6667, 0.4106], ["Si", 0.8333, 0.0, 0.4106], ["Si", 0.6667, 0.1667, 0.4106], ["Si", 0.8333, 0.5, 0.4106], ["Si", 0.0, 0.8333, 0.4106], ["Si", 0.0, 0.3333, 0.4106], ["C", 1.0, 0.5, 0.3977], ["C", 0.1667, 0.8333, 0.3977], ["C", 0.0, 0.0, 0.3977], ["C", 0.1667, 0.3333, 0.3977], ["C", 0.3333, 0.6667, 0.3977], ["C", 0.3333, 0.1667, 0.3977], ["C", 0.5, 0.5, 0.3977], ["C", 0.6667, 0.8333, 0.3977], ["C", 0.5, 1.0, 0.3977], ["C", 0.6667, 0.3333, 0.3977], ["C", 0.8333, 0.6667, 0.3977], ["C", 0.8333, 0.1667, 0.3977], ["Si", 1.0, 0.5, 0.3586], ["Si", 0.1667, 0.8333, 0.3586], ["Si", 0.0, 0.0, 0.3586], ["Si", 0.1667, 0.3333, 0.3586], ["Si", 0.3333, 0.6667, 0.3586], ["Si", 0.3333, 0.1667, 0.3586], ["Si", 0.5, 0.5, 0.3586], ["Si", 0.6667, 0.8333, 0.3586], ["Si", 0.5, 1.0, 0.3586], ["Si", 0.6667, 0.3333, 0.3586], ["Si", 0.8333, 0.6667, 0.3586], ["Si", 0.8333, 0.1667, 0.3586], ["C", 0.1667, 0.6667, 0.3455], ["C", 0.3333, 0.0, 0.3455], ["C", 0.1667, 0.1667, 0.3455], ["C", 0.3333, 0.5, 0.3455], ["C", 0.5, 0.8333, 0.3455], ["C", 0.5, 0.3333, 0.3455], ["C", 0.6667, 0.6667, 0.3455], ["C", 0.8333, 0.0, 0.3455], ["C", 0.6667, 0.1667, 0.3455], ["C", 0.8333, 0.5, 0.3455], ["C", 0.0, 0.8333, 0.3455], ["C", 0.0, 0.3333, 0.3455], ["H", 0.1667, 0.6667, 0.3234], ["H", 0.3333, 0.0, 0.3234], ["H", 0.1667, 0.1667, 0.3234], ["H", 0.3333, 0.5, 0.3234], ["H", 0.5, 0.8333, 0.3234], ["H", 0.5, 0.3333, 0.3234], ["H", 0.6667, 0.6667, 0.3234], ["H", 0.8333, 0.0, 0.3234], ["H", 0.6667, 0.1667, 0.3234], ["H", 0.8333, 0.5, 0.3234], ["H", 0.0, 0.8333, 0.3234], ["H", 0.0, 0.3333, 0.3234], ["Si", 0.9975, 0.4908, 0.9985], ["Si", 0.1654, 0.8346, 0.0006], ["Si", 0.9998, 0.0, 0.0006], ["Si", 0.1659, 0.3333, 0.0011], ["Si", 0.3314, 0.6698, 0.9968], ["Si", 0.3302, 0.1655, 0.0009], ["Si", 0.5044, 0.5051, 0.9989], ["Si", 0.6674, 0.8311, 0.9999], ["Si", 0.5074, 0.0064, 0.9988], ["Si", 0.6636, 0.3304, 0.9992], ["Si", 0.8317, 0.6674, 1.0], ["Si", 0.8374, 0.1674, 0.0019], ["C", 0.1636, 0.6645, 0.0114], ["C", 0.3365, 0.0004, 0.0132], ["C", 0.1653, 0.1667, 0.0142], ["C", 0.3354, 0.5039, 0.0115], ["C", 0.4998, 0.8344, 0.0114], ["C", 0.4984, 0.3345, 0.0123], ["C", 0.6669, 0.6666, 0.0144], ["C", 0.8326, 0.9976, 0.0133], ["C", 0.6697, 0.1688, 0.0137], ["C", 0.8329, 0.4987, 0.0115], ["C", 0.9985, 0.8327, 0.0138], ["C", 0.0015, 0.3336, 0.0152], ["Si", 0.1661, 0.6658, 0.0512], ["Si", 0.3344, 0.0, 0.0519], ["Si", 0.1662, 0.1666, 0.0525], ["Si", 0.3341, 0.5015, 0.0512], ["Si", 0.4994, 0.8333, 0.0511], ["Si", 0.4998, 0.3339, 0.0516], ["Si", 0.6666, 0.6666, 0.0524], ["Si", 0.8332, 0.9992, 0.0522], ["Si", 0.6669, 0.1671, 0.0521], ["Si", 0.8334, 0.4995, 0.0512], ["Si", 0.9994, 0.833, 0.0522], ["Si", 0.0003, 0.3338, 0.0528], ["C", 0.1667, 0.5, 0.065], ["C", 0.3333, 0.8333, 0.065], ["C", 0.1667, 1.0, 0.065], ["C", 0.3333, 0.3333, 0.065], ["C", 0.5, 0.6667, 0.065], ["C", 0.5, 0.1667, 0.065], ["C", 0.6667, 0.5, 0.065], ["C", 0.8333, 0.8333, 0.065], ["C", 0.6667, 1.0, 0.065], ["C", 0.8333, 0.3333, 0.065], ["C", 0.0, 0.6667, 0.065], ["C", 0.0, 0.1667, 0.065], ["Si", 0.1667, 0.5, 0.1042], ["Si", 0.3333, 0.8333, 0.1042], ["Si", 0.1667, 1.0, 0.1042], ["Si", 0.3333, 0.3333, 0.1042], ["Si", 0.5, 0.6667, 0.1042], ["Si", 0.5, 0.1667, 0.1042], ["Si", 0.6667, 0.5, 0.1042], ["Si", 0.8333, 0.8333, 0.1042], ["Si", 0.6667, 1.0, 0.1042], ["Si", 0.8333, 0.3333, 0.1042], ["Si", 0.0, 0.6667, 0.1042], ["Si", 0.0, 0.1667, 0.1042], ["C", 0.1667, 0.6667, 0.1172], ["C", 0.3333, 0.0, 0.1172], ["C", 0.1667, 0.1667, 0.1172], ["C", 0.3333, 0.5, 0.1172], ["C", 0.5, 0.8333, 0.1172], ["C", 0.5, 0.3333, 0.1172], ["C", 0.6667, 0.6667, 0.1172], ["C", 0.8333, 0.0, 0.1172], ["C", 0.6667, 0.1667, 0.1172], ["C", 0.8333, 0.5, 0.1172], ["C", 0.0, 0.8333, 0.1172], ["C", 0.0, 0.3333, 0.1172], ["Si", 0.1667, 0.6667, 0.1563], ["Si", 0.3333, 0.0, 0.1563], ["Si", 0.1667, 0.1667, 0.1563], ["Si", 0.3333, 0.5, 0.1563], ["Si", 0.5, 0.8333, 0.1563], ["Si", 0.5, 0.3333, 0.1563], ["Si", 0.6667, 0.6667, 0.1563], ["Si", 0.8333, 0.0, 0.1563], ["Si", 0.6667, 0.1667, 0.1563], ["Si", 0.8333, 0.5, 0.1563], ["Si", 0.0, 0.8333, 0.1563], ["Si", 0.0, 0.3333, 0.1563], ["C", 1.0, 0.5, 0.1692], ["C", 0.1667, 0.8333, 0.1692], ["C", 0.0, 0.0, 0.1692], ["C", 0.1667, 0.3333, 0.1692], ["C", 0.3333, 0.6667, 0.1692], ["C", 0.3333, 0.1667, 0.1692], ["C", 0.5, 0.5, 0.1692], ["C", 0.6667, 0.8333, 0.1692], ["C", 0.5, 1.0, 0.1692], ["C", 0.6667, 0.3333, 0.1692], ["C", 0.8333, 0.6667, 0.1692], ["C", 0.8333, 0.1667, 0.1692], ["Si", 1.0, 0.5, 0.2083], ["Si", 0.1667, 0.8333, 0.2083], ["Si", 0.0, 0.0, 0.2083], ["Si", 0.1667, 0.3333, 0.2083], ["Si", 0.3333, 0.6667, 0.2083], ["Si", 0.3333, 0.1667, 0.2083], ["Si", 0.5, 0.5, 0.2083], ["Si", 0.6667, 0.8333, 0.2083], ["Si", 0.5, 1.0, 0.2083], ["Si", 0.6667, 0.3333, 0.2083], ["Si", 0.8333, 0.6667, 0.2083], ["Si", 0.8333, 0.1667, 0.2083], ["C", 0.1667, 0.6667, 0.2214], ["C", 0.3333, 0.0, 0.2214], ["C", 0.1667, 0.1667, 0.2214], ["C", 0.3333, 0.5, 0.2214], ["C", 0.5, 0.8333, 0.2214], ["C", 0.5, 0.3333, 0.2214], ["C", 0.6667, 0.6667, 0.2214], ["C", 0.8333, 0.0, 0.2214], ["C", 0.6667, 0.1667, 0.2214], ["C", 0.8333, 0.5, 0.2214], ["C", 0.0, 0.8333, 0.2214], ["C", 0.0, 0.3333, 0.2214], ["H", 0.1667, 0.6667, 0.2435], ["H", 0.3333, 0.0, 0.2435], ["H", 0.1667, 0.1667, 0.2435], ["H", 0.3333, 0.5, 0.2435], ["H", 0.5, 0.8333, 0.2435], ["H", 0.5, 0.3333, 0.2435], ["H", 0.6667, 0.6667, 0.2435], ["H", 0.8333, 0.0, 0.2435], ["H", 0.6667, 0.1667, 0.2435], ["H", 0.8333, 0.5, 0.2435], ["H", 0.0, 0.8333, 0.2435], ["H", 0.0, 0.3333, 0.2435], ["Si", 0.3308, 0.0016, 0.9116], ["Sn", 0.2729, 0.2855, 0.7268], ["O", 0.6729, 0.8149, 0.9666], ["Si", 0.8083, 0.6819, 0.634], ["O", 0.4845, 0.2582, 0.6507], ["O", 0.1534, 0.5742, 0.9185], ["O", 0.0815, 0.8588, 0.7325], ["O", 0.1824, 0.9993, 0.9221], ["O", 0.3835, 0.5939, 0.6419], ["O", 0.6566, 0.2985, 0.7558], ["O", 0.3947, 0.8426, 0.6436], ["O", 0.9689, 0.6273, 0.7644], ["O", 0.1992, 0.694, 0.7331], ["O", 0.6838, 0.5674, 0.7366], ["O", 0.0091, 0.9681, 0.8351], ["O", 0.6702, 0.6859, 0.6454], ["Si", 0.086, 0.5279, 0.8869], ["O", 0.8336, 0.1475, 0.6008], ["O", 0.6172, 0.7526, 0.7178], ["O", 0.066, 0.9369, 0.7828], ["Si", 0.2296, 0.5555, 0.795], ["O", 0.8155, 0.4185, 0.8004], ["O", 0.9284, 0.3909, 0.8833], ["O", 0.4658, 0.1434, 0.9245], ["Sn", 0.6188, 0.7769, 0.8921], ["O", 0.0991, 0.5792, 0.8071], ["O", 0.1602, 0.8569, 0.9675], ["O", 0.6833, 0.9797, 0.9006], ["O", 0.2614, 0.1391, 0.752], ["O", 0.4055, 0.4922, 0.7331], ["Si", 0.9537, 0.5804, 0.7967], ["O", 0.8209, 0.537, 0.6423], ["Si", 0.7786, 0.0245, 0.7804], ["O", 0.0161, 0.0038, 0.6007], ["O", 0.482, 0.8768, 0.7375], ["Si", 0.0455, 0.6907, 0.7341], ["O", 0.6427, 0.3111, 0.9661], ["O", 0.3386, 0.6989, 0.7779], ["O", 0.0175, 0.9994, 0.9669], ["O", 0.9393, 0.5773, 0.7115], ["O", 0.6352, 0.3084, 0.6949], ["Si", 0.83, 0.1333, 0.6347], ["O", 0.9134, 0.3385, 0.7583], ["O", 0.3248, 0.8553, 0.9223], ["O", 0.0851, 0.6705, 0.8741], ["O", 0.1489, 0.3295, 0.9678], ["Sn", 0.7486, 0.4329, 0.725], ["O", 0.8602, 0.1731, 0.9689], ["Si", 0.9996, 0.3082, 0.9528], ["O", 0.6907, 0.998, 0.6482], ["Sn", 0.8432, 0.1843, 0.8957], ["O", 0.9371, 0.7033, 0.8143], ["O", 0.6512, 0.833, 0.5999], ["O", 0.2949, 0.9187, 0.7661], ["O", 0.7778, 0.9579, 0.8146], ["Sn", 0.2471, 0.836, 0.8567], ["O", 0.0082, 0.2591, 0.9224], ["O", 0.8218, 0.6768, 0.6002], ["Si", 0.0255, 0.0007, 0.6344], ["Sn", 0.6486, 0.7141, 0.8173], ["Si", 0.6298, 0.871, 0.7405], ["O", 0.9917, 0.4523, 0.9655], ["O", 0.74, 0.2276, 0.9259], ["Sn", 0.56, 0.7906, 0.6378], ["O", 0.3519, 0.1777, 0.6013], ["O", 0.2952, 0.3259, 0.64], ["O", 0.2097, 0.9049, 0.8229], ["O", 0.2075, 0.5063, 0.8698], ["O", 0.083, 0.2641, 0.7311], ["O", 0.1689, 0.4074, 0.7779], ["O", 0.5501, 0.4973, 0.6886], ["O", 0.9743, 0.494, 0.6023], ["O", 0.7596, 0.8321, 0.8586], ["Si", 0.3312, 0.7996, 0.7535], ["O", 0.3023, 0.1441, 0.9679], ["Si", 0.3375, 0.4641, 0.6209], ["O", 0.3478, 0.2294, 0.6958], ["O", 0.3903, 0.7761, 0.8516], ["Si", 0.7666, 0.2885, 0.7771], ["Si", 0.0289, 0.2814, 0.7612], ["O", 0.5313, 0.5318, 0.9655], ["Si", 0.3507, 0.6064, 0.8523], ["O", 0.3356, 0.011, 0.8785], ["Si", 0.6007, 0.1763, 0.9443], ["Si", 0.0541, 0.8809, 0.8139], ["Si", 0.8323, 0.4149, 0.6235], ["Si", 0.3332, 0.2005, 0.634], ["O", 0.1954, 0.8398, 0.6016], ["O", 0.1904, 0.0564, 0.6445], ["O", 0.9113, 0.1293, 0.8608], ["Si", 0.3439, 0.8444, 0.6131], ["O", 0.4384, 0.6899, 0.9147], ["O", 0.9652, 0.1083, 0.6441], ["O", 0.3223, 0.6812, 0.9635], ["O", 0.5022, 0.6202, 0.8623], ["O", 0.957, 0.1375, 0.7805], ["O", 0.1921, 0.3927, 0.6003], ["Si", 0.5644, 0.5796, 0.7182], ["Si", 0.5066, 0.3276, 0.6817], ["O", 0.6538, 0.8408, 0.774], ["O", 0.6967, 0.6919, 0.9194], ["Si", 0.8719, 0.9878, 0.8437], ["O", 0.5342, 0.0322, 0.9656], ["O", 0.8146, 0.6712, 0.9665], ["Si", 0.1788, 0.9695, 0.7575], ["O", 0.4749, 0.4975, 0.6002], ["O", 0.4811, 0.9886, 0.5988], ["O", 0.8433, 0.2924, 0.6422], ["O", 0.9444, 0.8342, 0.6445], ["O", 0.3371, 0.7007, 0.5977], ["Si", 0.1608, 0.0007, 0.9546], ["O", 0.7673, 0.0321, 0.7436], ["Si", 0.6758, 0.6756, 0.9519], ["O", 0.3257, 0.5475, 0.8204], ["O", 0.6923, 0.3419, 0.6019], ["O", 0.7095, 0.129, 0.7897], ["Si", 0.3112, 0.7005, 0.9296]]}, "structure_after_r2scan": {"lattice_angstrom": [[9.228, 5.328, 0.0], [-9.228, 5.328, 0.0], [0.0, 0.0, 48.339]], "sites_fractional": [["Si", 0.9955, 0.5003, 0.5685], ["Si", 0.1692, 0.8353, 0.5677], ["Si", 0.0026, 0.0025, 0.5677], ["Si", 0.171, 0.3447, 0.5678], ["Si", 0.3339, 0.6729, 0.5646], ["Si", 0.337, 0.1702, 0.568], ["Si", 0.4977, 0.5022, 0.5668], ["Si", 0.6625, 0.8333, 0.5674], ["Si", 0.4996, 0.0017, 0.5656], ["Si", 0.6712, 0.3364, 0.5683], ["Si", 0.8305, 0.67, 0.5674], ["Si", 0.8334, 0.1625, 0.5678], ["C", 0.1611, 0.6651, 0.5538], ["C", 0.3316, 0.0024, 0.5534], ["C", 0.1688, 0.1723, 0.5553], ["C", 0.334, 0.5049, 0.5527], ["C", 0.5002, 0.8365, 0.552], ["C", 0.5026, 0.3353, 0.5548], ["C", 0.664, 0.6668, 0.5537], ["C", 0.8333, 0.9976, 0.5541], ["C", 0.6681, 0.1679, 0.5545], ["C", 0.8322, 0.5029, 0.554], ["C", 0.0011, 0.8343, 0.5548], ["C", 0.9982, 0.3335, 0.5551], ["Si", 0.1651, 0.6662, 0.515], ["Si", 0.333, 0.0007, 0.5149], ["Si", 0.1676, 0.1683, 0.5157], ["Si", 0.3339, 0.5012, 0.5145], ["Si", 0.501, 0.8343, 0.5142], ["Si", 0.5013, 0.334, 0.5155], ["Si", 0.6664, 0.6669, 0.5151], ["Si", 0.8336, 0.9997, 0.5153], ["Si", 0.6674, 0.1673, 0.5153], ["Si", 0.8335, 0.5009, 0.5153], ["Si", 0.0008, 0.8336, 0.5155], ["Si", 0.0001, 0.3337, 0.5156], ["C", 0.1667, 0.5, 0.5019], ["C", 0.3333, 0.8333, 0.5019], ["C", 0.1667, 1.0, 0.5019], ["C", 0.3333, 0.3333, 0.5019], ["C", 0.5, 0.6667, 0.5019], ["C", 0.5, 0.1667, 0.5019], ["C", 0.6667, 0.5, 0.5019], ["C", 0.8333, 0.8333, 0.5019], ["C", 0.6667, 1.0, 0.5019], ["C", 0.8333, 0.3333, 0.5019], ["C", 0.0, 0.6667, 0.5019], ["C", 0.0, 0.1667, 0.5019], ["Si", 0.1667, 0.5, 0.4627], ["Si", 0.3333, 0.8333, 0.4627], ["Si", 0.1667, 1.0, 0.4627], ["Si", 0.3333, 0.3333, 0.4627], ["Si", 0.5, 0.6667, 0.4627], ["Si", 0.5, 0.1667, 0.4627], ["Si", 0.6667, 0.5, 0.4627], ["Si", 0.8333, 0.8333, 0.4627], ["Si", 0.6667, 1.0, 0.4627], ["Si", 0.8333, 0.3333, 0.4627], ["Si", 0.0, 0.6667, 0.4627], ["Si", 0.0, 0.1667, 0.4627], ["C", 0.1667, 0.6667, 0.4497], ["C", 0.3333, 0.0, 0.4497], ["C", 0.1667, 0.1667, 0.4497], ["C", 0.3333, 0.5, 0.4497], ["C", 0.5, 0.8333, 0.4497], ["C", 0.5, 0.3333, 0.4497], ["C", 0.6667, 0.6667, 0.4497], ["C", 0.8333, 0.0, 0.4497], ["C", 0.6667, 0.1667, 0.4497], ["C", 0.8333, 0.5, 0.4497], ["C", 0.0, 0.8333, 0.4497], ["C", 0.0, 0.3333, 0.4497], ["Si", 0.1667, 0.6667, 0.4106], ["Si", 0.3333, 0.0, 0.4106], ["Si", 0.1667, 0.1667, 0.4106], ["Si", 0.3333, 0.5, 0.4106], ["Si", 0.5, 0.8333, 0.4106], ["Si", 0.5, 0.3333, 0.4106], ["Si", 0.6667, 0.6667, 0.4106], ["Si", 0.8333, 0.0, 0.4106], ["Si", 0.6667, 0.1667, 0.4106], ["Si", 0.8333, 0.5, 0.4106], ["Si", 0.0, 0.8333, 0.4106], ["Si", 0.0, 0.3333, 0.4106], ["C", 1.0, 0.5, 0.3977], ["C", 0.1667, 0.8333, 0.3977], ["C", 0.0, 0.0, 0.3977], ["C", 0.1667, 0.3333, 0.3977], ["C", 0.3333, 0.6667, 0.3977], ["C", 0.3333, 0.1667, 0.3977], ["C", 0.5, 0.5, 0.3977], ["C", 0.6667, 0.8333, 0.3977], ["C", 0.5, 1.0, 0.3977], ["C", 0.6667, 0.3333, 0.3977], ["C", 0.8333, 0.6667, 0.3977], ["C", 0.8333, 0.1667, 0.3977], ["Si", 1.0, 0.5, 0.3586], ["Si", 0.1667, 0.8333, 0.3586], ["Si", 0.0, 0.0, 0.3586], ["Si", 0.1667, 0.3333, 0.3586], ["Si", 0.3333, 0.6667, 0.3586], ["Si", 0.3333, 0.1667, 0.3586], ["Si", 0.5, 0.5, 0.3586], ["Si", 0.6667, 0.8333, 0.3586], ["Si", 0.5, 1.0, 0.3586], ["Si", 0.6667, 0.3333, 0.3586], ["Si", 0.8333, 0.6667, 0.3586], ["Si", 0.8333, 0.1667, 0.3586], ["C", 0.1667, 0.6667, 0.3455], ["C", 0.3333, 0.0, 0.3455], ["C", 0.1667, 0.1667, 0.3455], ["C", 0.3333, 0.5, 0.3455], ["C", 0.5, 0.8333, 0.3455], ["C", 0.5, 0.3333, 0.3455], ["C", 0.6667, 0.6667, 0.3455], ["C", 0.8333, 0.0, 0.3455], ["C", 0.6667, 0.1667, 0.3455], ["C", 0.8333, 0.5, 0.3455], ["C", 0.0, 0.8333, 0.3455], ["C", 0.0, 0.3333, 0.3455], ["H", 0.1667, 0.6667, 0.3234], ["H", 0.3333, 0.0, 0.3234], ["H", 0.1667, 0.1667, 0.3234], ["H", 0.3333, 0.5, 0.3234], ["H", 0.5, 0.8333, 0.3234], ["H", 0.5, 0.3333, 0.3234], ["H", 0.6667, 0.6667, 0.3234], ["H", 0.8333, 0.0, 0.3234], ["H", 0.6667, 0.1667, 0.3234], ["H", 0.8333, 0.5, 0.3234], ["H", 0.0, 0.8333, 0.3234], ["H", 0.0, 0.3333, 0.3234], ["Si", 0.9974, 0.4892, 0.9982], ["Si", 0.1661, 0.8333, 0.0004], ["Si", 0.0002, 0.9985, 0.0003], ["Si", 0.1666, 0.3323, 0.0009], ["Si", 0.3314, 0.6676, 0.9969], ["Si", 0.3303, 0.1638, 0.0006], ["Si", 0.504, 0.5025, 0.9992], ["Si", 0.6674, 0.8295, 0.9997], ["Si", 0.507, 0.0036, 0.9988], ["Si", 0.6636, 0.3275, 0.9985], ["Si", 0.8328, 0.6655, 0.0003], ["Si", 0.8372, 0.1653, 0.0018], ["C", 0.1631, 0.6624, 0.0112], ["C", 0.3364, 0.9985, 0.013], ["C", 0.1652, 0.1651, 0.014], ["C", 0.335, 0.5017, 0.0115], ["C", 0.4992, 0.8317, 0.0113], ["C", 0.4983, 0.3318, 0.012], ["C", 0.6666, 0.6646, 0.0144], ["C", 0.8323, 0.9952, 0.0131], ["C", 0.6691, 0.1664, 0.0135], ["C", 0.8321, 0.4957, 0.0113], ["C", 0.9987, 0.8309, 0.0137], ["C", 0.0011, 0.3314, 0.015], ["Si", 0.1661, 0.6657, 0.0511], ["Si", 0.3347, 0.0001, 0.0518], ["Si", 0.1665, 0.1667, 0.0523], ["Si", 0.3344, 0.5013, 0.0512], ["Si", 0.4998, 0.8332, 0.0511], ["Si", 0.5, 0.3336, 0.0514], ["Si", 0.6669, 0.6667, 0.0523], ["Si", 0.8335, 0.9991, 0.052], ["Si", 0.6673, 0.1672, 0.052], ["Si", 0.8335, 0.4991, 0.0511], ["Si", 0.9997, 0.8331, 0.0521], ["Si", 0.0006, 0.3338, 0.0527], ["C", 0.1667, 0.5, 0.065], ["C", 0.3333, 0.8333, 0.065], ["C", 0.1667, 1.0, 0.065], ["C", 0.3333, 0.3333, 0.065], ["C", 0.5, 0.6667, 0.065], ["C", 0.5, 0.1667, 0.065], ["C", 0.6667, 0.5, 0.065], ["C", 0.8333, 0.8333, 0.065], ["C", 0.6667, 1.0, 0.065], ["C", 0.8333, 0.3333, 0.065], ["C", 0.0, 0.6667, 0.065], ["C", 0.0, 0.1667, 0.065], ["Si", 0.1667, 0.5, 0.1042], ["Si", 0.3333, 0.8333, 0.1042], ["Si", 0.1667, 1.0, 0.1042], ["Si", 0.3333, 0.3333, 0.1042], ["Si", 0.5, 0.6667, 0.1042], ["Si", 0.5, 0.1667, 0.1042], ["Si", 0.6667, 0.5, 0.1042], ["Si", 0.8333, 0.8333, 0.1042], ["Si", 0.6667, 1.0, 0.1042], ["Si", 0.8333, 0.3333, 0.1042], ["Si", 0.0, 0.6667, 0.1042], ["Si", 0.0, 0.1667, 0.1042], ["C", 0.1667, 0.6667, 0.1172], ["C", 0.3333, 0.0, 0.1172], ["C", 0.1667, 0.1667, 0.1172], ["C", 0.3333, 0.5, 0.1172], ["C", 0.5, 0.8333, 0.1172], ["C", 0.5, 0.3333, 0.1172], ["C", 0.6667, 0.6667, 0.1172], ["C", 0.8333, 0.0, 0.1172], ["C", 0.6667, 0.1667, 0.1172], ["C", 0.8333, 0.5, 0.1172], ["C", 0.0, 0.8333, 0.1172], ["C", 0.0, 0.3333, 0.1172], ["Si", 0.1667, 0.6667, 0.1563], ["Si", 0.3333, 0.0, 0.1563], ["Si", 0.1667, 0.1667, 0.1563], ["Si", 0.3333, 0.5, 0.1563], ["Si", 0.5, 0.8333, 0.1563], ["Si", 0.5, 0.3333, 0.1563], ["Si", 0.6667, 0.6667, 0.1563], ["Si", 0.8333, 0.0, 0.1563], ["Si", 0.6667, 0.1667, 0.1563], ["Si", 0.8333, 0.5, 0.1563], ["Si", 0.0, 0.8333, 0.1563], ["Si", 0.0, 0.3333, 0.1563], ["C", 1.0, 0.5, 0.1692], ["C", 0.1667, 0.8333, 0.1692], ["C", 0.0, 0.0, 0.1692], ["C", 0.1667, 0.3333, 0.1692], ["C", 0.3333, 0.6667, 0.1692], ["C", 0.3333, 0.1667, 0.1692], ["C", 0.5, 0.5, 0.1692], ["C", 0.6667, 0.8333, 0.1692], ["C", 0.5, 1.0, 0.1692], ["C", 0.6667, 0.3333, 0.1692], ["C", 0.8333, 0.6667, 0.1692], ["C", 0.8333, 0.1667, 0.1692], ["Si", 1.0, 0.5, 0.2083], ["Si", 0.1667, 0.8333, 0.2083], ["Si", 0.0, 0.0, 0.2083], ["Si", 0.1667, 0.3333, 0.2083], ["Si", 0.3333, 0.6667, 0.2083], ["Si", 0.3333, 0.1667, 0.2083], ["Si", 0.5, 0.5, 0.2083], ["Si", 0.6667, 0.8333, 0.2083], ["Si", 0.5, 1.0, 0.2083], ["Si", 0.6667, 0.3333, 0.2083], ["Si", 0.8333, 0.6667, 0.2083], ["Si", 0.8333, 0.1667, 0.2083], ["C", 0.1667, 0.6667, 0.2214], ["C", 0.3333, 0.0, 0.2214], ["C", 0.1667, 0.1667, 0.2214], ["C", 0.3333, 0.5, 0.2214], ["C", 0.5, 0.8333, 0.2214], ["C", 0.5, 0.3333, 0.2214], ["C", 0.6667, 0.6667, 0.2214], ["C", 0.8333, 0.0, 0.2214], ["C", 0.6667, 0.1667, 0.2214], ["C", 0.8333, 0.5, 0.2214], ["C", 0.0, 0.8333, 0.2214], ["C", 0.0, 0.3333, 0.2214], ["H", 0.1667, 0.6667, 0.2435], ["H", 0.3333, 0.0, 0.2435], ["H", 0.1667, 0.1667, 0.2435], ["H", 0.3333, 0.5, 0.2435], ["H", 0.5, 0.8333, 0.2435], ["H", 0.5, 0.3333, 0.2435], ["H", 0.6667, 0.6667, 0.2435], ["H", 0.8333, 0.0, 0.2435], ["H", 0.6667, 0.1667, 0.2435], ["H", 0.8333, 0.5, 0.2435], ["H", 0.0, 0.8333, 0.2435], ["H", 0.0, 0.3333, 0.2435], ["Si", 0.3276, 0.9901, 0.9112], ["Sn", 0.2597, 0.2411, 0.7287], ["O", 0.6725, 0.81, 0.9664], ["Si", 0.8041, 0.6765, 0.6343], ["O", 0.4797, 0.2353, 0.6515], ["O", 0.151, 0.5563, 0.9191], ["O", 0.0591, 0.7978, 0.7335], ["O", 0.182, 0.9934, 0.9217], ["O", 0.381, 0.5902, 0.6415], ["O", 0.6444, 0.2334, 0.7592], ["O", 0.394, 0.8387, 0.6437], ["O", 0.9636, 0.576, 0.7674], ["O", 0.1841, 0.6395, 0.7332], ["O", 0.6624, 0.5004, 0.7413], ["O", 0.0113, 0.9266, 0.8366], ["O", 0.6631, 0.6755, 0.6459], ["Si", 0.0858, 0.5063, 0.8874], ["O", 0.8313, 0.1446, 0.6008], ["O", 0.622, 0.706, 0.7232], ["O", 0.0559, 0.8873, 0.7836], ["Si", 0.2193, 0.5061, 0.798], ["O", 0.8018, 0.3725, 0.8036], ["O", 0.9292, 0.3683, 0.8821], ["O", 0.4646, 0.131, 0.9239], ["Sn", 0.6181, 0.7624, 0.8933], ["O", 0.0861, 0.523, 0.8105], ["O", 0.1612, 0.8549, 0.9672], ["O", 0.6744, 0.9662, 0.8972], ["O", 0.2458, 0.0824, 0.7503], ["O", 0.3944, 0.4469, 0.7347], ["Si", 0.9452, 0.5316, 0.7999], ["O", 0.8205, 0.5342, 0.6423], ["Si", 0.7685, 0.974, 0.7855], ["O", 0.0122, 0.0002, 0.6007], ["O", 0.4699, 0.8162, 0.7394], ["Si", 0.0285, 0.6315, 0.7362], ["O", 0.6432, 0.3032, 0.9654], ["O", 0.3173, 0.6444, 0.779], ["O", 0.0182, 0.9972, 0.9664], ["O", 0.9163, 0.5117, 0.7149], ["O", 0.6093, 0.2521, 0.6979], ["Si", 0.8286, 0.1313, 0.6347], ["O", 0.9063, 0.2886, 0.7637], ["O", 0.3167, 0.84, 0.9213], ["O", 0.0849, 0.6471, 0.874], ["O", 0.1496, 0.3289, 0.9677], ["Sn", 0.7264, 0.3681, 0.7286], ["O", 0.8603, 0.1694, 0.9688], ["Si", 0.9993, 0.3042, 0.9528], ["O", 0.6899, 0.9939, 0.6478], ["Sn", 0.8454, 0.1653, 0.8957], ["O", 0.933, 0.6595, 0.8166], ["O", 0.647, 0.827, 0.6001], ["O", 0.2815, 0.8668, 0.7653], ["O", 0.7739, 0.9112, 0.8193], ["Sn", 0.251, 0.8145, 0.8582], ["O", 0.0076, 0.2476, 0.9228], ["O", 0.8186, 0.6733, 0.6004], ["Si", 0.0219, 0.9977, 0.6343], ["Sn", 0.6558, 0.6667, 0.825], ["Si", 0.6201, 0.8188, 0.7456], ["O", 0.989, 0.4473, 0.9653], ["O", 0.7367, 0.2103, 0.9249], ["Sn", 0.5586, 0.786, 0.6382], ["O", 0.3511, 0.1743, 0.6014], ["O", 0.3051, 0.324, 0.6405], ["O", 0.2089, 0.8614, 0.8224], ["O", 0.21, 0.4837, 0.8718], ["O", 0.0701, 0.2163, 0.7349], ["O", 0.1632, 0.354, 0.7823], ["O", 0.5531, 0.4628, 0.6911], ["O", 0.9737, 0.4916, 0.6021], ["O", 0.7715, 0.7986, 0.8635], ["Si", 0.3149, 0.7437, 0.754], ["O", 0.3025, 0.1415, 0.9674], ["Si", 0.339, 0.4585, 0.6212], ["O", 0.3301, 0.1995, 0.6951], ["O", 0.3914, 0.7518, 0.8524], ["Si", 0.7574, 0.2376, 0.7818], ["Si", 0.0205, 0.2301, 0.7659], ["O", 0.531, 0.5265, 0.9657], ["Si", 0.3509, 0.5824, 0.8538], ["O", 0.3316, 0.9954, 0.878], ["Si", 0.6005, 0.1666, 0.9438], ["Si", 0.0513, 0.8366, 0.8149], ["Si", 0.8319, 0.4129, 0.6234], ["Si", 0.3331, 0.1924, 0.6344], ["O", 0.1947, 0.8372, 0.6015], ["O", 0.1862, 0.05, 0.6438], ["O", 0.9236, 0.0965, 0.8637], ["Si", 0.3423, 0.8405, 0.6132], ["O", 0.4355, 0.6784, 0.9147], ["O", 0.9653, 0.1083, 0.6438], ["O", 0.3213, 0.6751, 0.9635], ["O", 0.5062, 0.6019, 0.8637], ["O", 0.9478, 0.0841, 0.7844], ["O", 0.1933, 0.3852, 0.6007], ["Si", 0.5584, 0.5319, 0.7219], ["Si", 0.4957, 0.2908, 0.6836], ["O", 0.6427, 0.7918, 0.779], ["O", 0.6974, 0.6817, 0.9202], ["Si", 0.8799, 0.9519, 0.8471], ["O", 0.5332, 0.0246, 0.9655], ["O", 0.816, 0.6672, 0.9669], ["Si", 0.162, 0.9138, 0.7574], ["O", 0.4754, 0.4952, 0.6], ["O", 0.4791, 0.9846, 0.5988], ["O", 0.8415, 0.2897, 0.642], ["O", 0.9373, 0.8315, 0.6445], ["O", 0.3343, 0.6974, 0.5977], ["Si", 0.1616, 0.998, 0.9542], ["O", 0.7538, 0.9822, 0.7485], ["Si", 0.6763, 0.6693, 0.9527], ["O", 0.3259, 0.5141, 0.8228], ["O", 0.6922, 0.3406, 0.6018], ["O", 0.7033, 0.0809, 0.7954], ["Si", 0.3075, 0.6879, 0.9298]]}, "definitions": "The barrier for holes is the channel's valence edge less the insulator's, and that for electrons is the insulator's conduction edge less the channel's. By our own rule, the glass's valence edge passes over one filled level for every 20 anions, which in oxides usually puts it 0.2 to 0.7 eV under the highest, and with nitrogen can put it further. Its conduction edge passes over up to as many empty levels that are spread over fewer than ten atoms.", "run_times": ["r²SCAN and HSE06 on the channel's crystal (8 atoms): 8 s on 16 vCPUs (Intel Xeon).", "melt, quench and vibrations of the glass with PET-MAD, 6 runs (120 atoms): 2,360 to 2,807 s each on 4 vCPUs (AMD EPYC).", "r²SCAN relaxation of the glass in the DFT code, 6 runs (120 atoms): 118 to 1,053 s each on 16 vCPUs (AMD EPYC, Intel Xeon).", "levels of the glass in the DFT code, once with HSE06 and twice with dielectric-dependent PBE0, 6 runs (120 atoms): 264 to 503 s each on 16 vCPUs (AMD EPYC, Intel Xeon).", "melt and quench of the insulator on the channel with PET-MAD, 10 runs (285 atoms): 731 to 1,757 s each on 16 vCPUs (AMD EPYC, Intel Xeon).", "r²SCAN relaxation of the stack in the DFT code, 10 runs (381 atoms): 177 to 493 s each on 16 vCPUs (AMD EPYC, Intel Xeon)."]}